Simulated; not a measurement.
{"formula": "Mg2Ni3P", "space_group": "R-3m", "property": "optical response and colour of a metal", "method": {"name": "r²SCAN", "program": "dft", "known_error": "In our tests on 21 metals, its reflectance near 633 nm missed the measured one by 4 percentage points in the median, but by 19 to 28 in copper, TiN and AuAl₂, and in an earlier test by 38 in VN."}, "notes": ["The spectrum is that of independent particles, without local fields or spin–orbit coupling. The free electrons' damping isn't calculated, but taken as 0.1 eV. The transitions between bands are smeared by 0.1 eV, and their lifetimes, which would smooth peaks and dips, are left out.", "A reflectance is a flat surface's at normal incidence, and the colour is that of its mirror reflection in daylight. They and ε are means over polarisations. The film is free-standing and has that mean ε, and the sunlight is AM1.5G. The sphere is far smaller than the wavelength, and a value for a range is a mean over photon energy.", "The lowest plasmon is taken as the first energy at which ε₁ rises through zero with an ε₂ under 2, or under 5 if that zero is sharp. The strongest peak of energy loss can lie far higher. Over 8 eV ε₁ often grazes zero, so the plasmon can be many eV wide, and another zero could have counted. Its energy hasn't been tested against measurement."], "values": {"unscreened_plasma_energy_of_free_electrons_eV": 4.97, "least_unscreened_plasma_energy_over_polarisations_eV": 3.63, "polarisation_of_plasmon_and_onset": "along c", "lowest_plasmon_eV": 18.46, "interband_onset_eV": null, "reflectance_percent": {"450 nm": 48, "550 nm": 57, "633 nm": 61, "650 nm": 61}, "permittivity_at_633_nm": {"ε1": -6.8, "ε2": 17}, "interband_ε2": {"0.5 eV": 41, "0.75 eV": 43, "1 eV": 36, "1.25 eV": 31, "1.5 eV": 24, "2 eV": 17, "3 eV": 11, "5 eV": 6.6}, "plasmonic_quality_−ε1/ε2_at_633_nm": 0.39, "colour_CIELAB": {"L*": 80, "a*": 1, "b*": 9, "C*": 9}, "sunlight_absorbed_by_an_opaque_piece_percent": 39, "daylight_through_a_10_nm_film_percent": 30, "width_of_hyperbolic_range_eV": 0.0, "absorption_of_a_small_sphere_in_water_um2_per_um3": {"400 to 700 nm": 19, "700 to 1350 nm": 4.6}, "mean_interband_ε2_from_800_to_2500_nm": 36}, "structure": {"cell": {"a": 4.932, "c": 10.767}, "sites": [["Mg", "6c", 0, 0, 0.3742], ["Ni", "9d", 0.5, 0, 0.5], ["P", "3a", 0, 0, 0]], "relaxed_in": "r²SCAN", "starting_structure": "a calculated one from the Materials Project"}, "ground_state": {"method": "r²SCAN", "program": "dft", "energy_above_hull_meV_per_atom": 0, "magnetic_order": "none"}, "notes_on_the_results": {"notes": ["The free electrons' plasma energy is 4.97 eV (3.6 across c and 6.9 along c). The plasmon is given for light polarised along c, where the crystal conducts best. With the transitions between bands, the lowest plasmon lies at 18.46 eV, where that polarisation's ε₁ rises through zero and ε₂, with the free electrons' part, is 0.58.", "Up to 8 eV, the mean ε₂ of the transitions between bands has a local peak of 45 at 0.6 eV. For light polarised along c, the ε₂ of the transitions between bands is already over 1 at 0.3 eV, the lowest energy that is looked at, so no onset is given. A clear window, in which it stays under 1 just above the plasmon, is looked for only where the plasmon lies under 5 eV.", "At 633 nm, by axis, ε is −3.7 + 18i across c and −13 + 16i along c. Depending on the polarisation, it reflects 56% across c and 69% along c, a contrast of 13 points.", "The absorption of a small sphere of it in water has no strong, clear peak between 0.5 and 5 eV, but rises to 63 μm² per μm³ by 5 eV. The sphere's plasmon needs ε₁ near −3.5 and a small ε₂.", "From 3.69 eV to 5.64 eV, ε₁ is negative for one polarisation and positive for another, and that is the widest of several such stretches. But to count as hyperbolic it has to be larger in size than ε₂ in both, and no such range is 0.05 eV wide. Within that stretch it comes nearest at 4.00 eV, where ε is 1.1 + 8.1i across c and −2.3 + 5.4i along c."]}, "run_times": {"this_property": ["r²SCAN single point with independent-particle optics (6 atoms, 784 k-points, 40 empty bands): 5.1 min on 4 vCPUs (AMD EPYC)."]}}